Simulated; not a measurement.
{"formula": "BaF2", "space_group": "Fm-3m", "property": "the elastic constants, and the bulk, shear and Young's moduli", "method": {"name": "small strains, starting from the crystal as relaxed in vdW-DF2", "program": "VASP 6.6.1", "run_in": "vdW-DF2", "as_run": ["VASP strained the relaxed crystal, in vdW-DF2."], "in_general": "The cell is strained slightly along each independent direction, its atoms are relaxed, and the elastic constants are read from the stresses, in the ground state's own method and magnetic order. The moduli are Hill's means for a dense polycrystal at 0 K. They say how a perfect crystal gives at first, and nothing of when it yields or breaks. Our DFT code, VASP or ABINIT gives the forces and stresses, and our own scripts fit the constants to them. Outside our DFT code they also relax the atoms, and they correct VASP's stress for its cutoff."}, "notes": ["VASP strained the relaxed crystal, in vdW-DF2."], "values": {"bulk_modulus_in_GPa": 54, "shear_modulus_in_GPa": 23, "Young's_modulus_in_GPa": 60}, "structure": {"cell": {"a": 6.323}, "sites": [["Ba", "4a", 0, 0, 0], ["F", "8c", 0.25, 0.25, 0.25]], "relaxed_in": "vdW-DF2", "starting_structure": "a measured one from the Crystallography Open Database"}, "notes_on_the_results": {"notes": ["Elastic constants in GPa (atoms relaxed under strains of about 1%): C₁₁ = 85.6, C₁₂ = 38.8, C₄₄ = 22.7.", "A polycrystal, by Hill's mean: bulk modulus 54.4 GPa, shear modulus 23.0 GPa, Young's modulus 60.4 GPa, Poisson's ratio 0.31."]}, "run_times": {"this_calculation": ["The learned potential PET-OMat, finite-difference Hessian to precondition DFT's relaxation, 2 runs (3 atoms): 12 s each on 4 vCPUs (AMD EPYC).", "VASP, vdW-DF2 relaxation in a fixed cell for the elastic constants, 2 runs (3 atoms, 7×7×7 k-mesh): 38 s (2 steps) and 64 s (3 steps) on 16 vCPUs.", "Together these used 29 vCPU-minutes."]}}